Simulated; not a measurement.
{"material": "In₀.₃₇₅Al₀.₂₅Ga₀.₃₇₅N/In₀.₃₁₂₅Al₀.₆₈₇₅N on In₀.₂₅Ga₀.₇₅N(0001)", "family": "junctions of wurtzite nitrides and oxides", "design": {"substrate": "In0.25Ga0.75N", "face": "0001", "first": "In0.375Al0.25Ga0.375N", "second": "In0.3125Al0.6875N"}, "junction": "In₀.₃₇₅Al₀.₂₅Ga₀.₃₇₅N/In₀.₃₁₂₅Al₀.₆₈₇₅N on In₀.₂₅Ga₀.₇₅N(0001)", "substrate": "In0.25Ga0.75N", "face": "0001", "method": "VASP 6.6.1, with our DFT code for larger cells. Each layer is strained to the substrate's lattice and relaxed in r²SCAN+rVV10. Its band edges are HSE06's, plus the shift that spin–orbit coupling gives the valence edge in r²SCAN. A superlattice of the two, relaxed in r²SCAN, lines them up. An alloy's conduction edge is the centre of its lowest unfolded valley. For both layers, our DFT code then relaxed the small cell and several random ones of 256 atoms in r²SCAN+rVV10, under the same strain, and calculated their levels in HSE06. The random cells' mean edges take the place of the small cell's. They are lined up with that cell by the mean potential at their atoms. The two programs' energies are matched at the small cell's highest filled and lowest empty levels, and our DFT code's unfolded weights are scaled to match VASP's in the small cell. The superlattice, the spin–orbit shift and the structures that are shown are the small cell's.", "check_against_measurements": {"summary": "Against ten measured wurtzite junctions, all with GaN or ZnO as one side, changes in the barrier for holes were worse than predicting none. That comes from ScAlN on GaN, which missed a second-hand value (Jin et al., 2020, as quoted by Lonergan et al., 2026) by 0.79 eV. Our DFT code gives the same barrier within 0.01, and the cause is unchecked. Scandium was left out of these rules after that was seen. The other nine missed by 0.07 on average, where their measured barriers average only 0.11 and none is over 0.25, so they miss the bar too. Of four barriers for electrons, two came out at about half the measured value, and one at over twice it. Larger barriers are unchecked, and the gaps weren't scored.", "properties": {"barrier for electrons": {"bar": "missed, with only four measured junctions against the six needed, which were 0.18 eV off on barriers that average 0.33", "least_change_taken_as_resolved": "0.35 eV"}, "barrier for holes": {"bar": "missed, with an error in a change of 0.25 eV, or 0.09 without one junction with scandium, where predicting no change has 0.17 and the bar is half of that", "least_change_taken_as_resolved": "0.35 eV"}}, "failed": {"barrier for holes, counting one junction with scandium, which was then left out of the family": "an error in a change of 0.25 eV, against a bar of 0.09 and 0.17 for predicting no change"}}, "limits": "The atoms are at rest and the interfaces abrupt. Each layer is taken as coherent and uniform, whether or not it could be grown so. This method's gaps are mostly too small, by up to about 0.3 eV in cubic III–V compounds, 0.5 in cubic II–VI ones and 0.9 in ZnO, so it can close a narrow gap that is really open. On this polar face the layers' polarisation gives them fields. The barriers are the steps at the interfaces, without those. In both layers, the small cell lines indium up in a chain, which tends to lift and split its top valence levels. That is why the edges are from larger cells. The splitting and the structures that are shown, the superlattice's too, have the chain, and aren't the random alloy's. The random cells' standard errors are only from the scatter between them, and their edges aren't known to have converged with their size. In both layers, the highest level of some random cells is a tail state with little of Γ's weight, and their band itself lies lower. The line-up is the mean over two cuts of the alloy's cell, of which the first is shown. The check against measurements was made without the larger cells, so it doesn't test that step.", "definition": "A barrier is the step in energy that a carrier meets in passing from the first layer into the second, as the mean of the superlattice's two interfaces. For electrons it is the second layer's conduction edge less the first's, and for holes the first layer's valence edge less the second's.", "barriers_eV": {"HSE06": {"electrons": 0.518, "holes": 0.264}, "HSE06 with spin–orbit coupling": {"electrons": 0.518, "holes": 0.266}}, "alignment_as_calculated": "of type I, with both carriers in the first layer, though its smaller barrier is near enough to zero for the method's error to change the type", "fields_along_0001_in_the_superlattices_layers_MV_per_cm": [-1.9, 2.9], "first_layer": {"material": "In0.375Al0.25Ga0.375N", "cell": "one special quasirandom structure of 32 atoms, and 6 random cells of 256 for its edges", "unstrained_a_by_Vegards_law_A": 3.297, "mean_strain_in_plane_percent": -0.76, "strain_along_growth_axis_percent": 0.69, "mean_tensile_stress_in_plane_GPa": -2.7, "mean_bond_lengths_A": {"Al–N": 1.919, "Ga–N": 1.968, "In–N": 2.115}, "band_gap_eV": {"HSE06": 2.337, "HSE06 with spin–orbit coupling": 2.338}, "standard_errors_of_the_random_cells_mean_eV": {"valence_edge": 0.019, "conduction_edge": 0.004, "gap": 0.023}, "small_cells_HSE06_valleys_above_its_own_conduction_edge_eV": {"Γ": [0.0], "U": [2.58, 2.5, 2.51], "K": [3.44], "M": [3.53, 3.51, 3.49]}, "small_cells_r2SCAN_splitting_of_top_two_valence_bands_by_strain_and_its_low_symmetry_eV": 0.14, "small_cells_own_highest_level_above_the_valence_edge_eV": 0.065, "structure_before_relaxing": {"cell_A": [[6.544, 0.0, 0.0], [-3.272, 5.667, 0.0], [0.0, 0.0, 10.705]], "symbols": ["In", "N", "In", "N", "Al", "N", "Ga", "N", "In", "N", "In", "N", "Al", "N", "Ga", "N", "Al", "N", "Ga", "N", "In", "N", "Ga", "N", "Ga", "N", "Al", "N", "Ga", "N", "In", "N"], "positions_A": [[-0.0, 1.889, 1.338], [-0.0, 1.889, 3.345], [1.636, 0.945, 4.014], [1.636, 0.945, 0.669], [-0.0, 1.889, 6.69], [-0.0, 1.889, 8.698], [1.636, 0.945, 9.367], [1.636, 0.945, 6.021], [-1.636, 4.723, 1.338], [-1.636, 4.723, 3.345], [-0.0, 3.778, 4.014], [-0.0, 3.778, 0.669], [-1.636, 4.723, 6.69], [-1.636, 4.723, 8.698], [-0.0, 3.778, 9.367], [-0.0, 3.778, 6.021], [3.272, 1.889, 1.338], [3.272, 1.889, 3.345], [4.908, 0.945, 4.014], [4.908, 0.945, 0.669], [3.272, 1.889, 6.69], [3.272, 1.889, 8.698], [4.908, 0.945, 9.367], [4.908, 0.945, 6.021], [1.636, 4.723, 1.338], [1.636, 4.723, 3.345], [3.272, 3.778, 4.014], [3.272, 3.778, 0.669], [1.636, 4.723, 6.69], [1.636, 4.723, 8.698], [3.272, 3.778, 9.367], [3.272, 3.778, 6.021]]}, "structure_after_relaxing": {"cell_A": [[6.544, 0.0, 0.0], [-3.272, 5.667, 0.0], [0.0, 0.0, 10.729]], "symbols": ["In", "N", "In", "N", "Al", "N", "Ga", "N", "In", "N", "In", "N", "Al", "N", "Ga", "N", "Al", "N", "Ga", "N", "In", "N", "Ga", "N", "Ga", "N", "Al", "N", "Ga", "N", "In", "N"], "positions_A": [[0.0, 1.897, 1.242], [-0.096, 1.849, 3.346], [1.633, 0.953, 4.088], [1.79, 1.019, 0.577], [-0.022, 1.858, 6.783], [-0.027, 1.867, 8.718], [1.649, 0.933, 9.346], [1.492, 0.876, 6.221], [-1.604, 4.722, 1.326], [-1.742, 4.643, 3.429], [0.022, 3.776, 4.138], [0.128, 3.858, 0.495], [-1.666, 4.728, 6.737], [-1.58, 4.765, 8.64], [0.008, 3.803, 9.27], [-0.046, 3.741, 6.281], [3.28, 1.878, 1.34], [3.36, 1.972, 3.303], [4.921, 0.937, 4.003], [4.772, 0.898, 0.642], [3.295, 1.898, 6.688], [3.28, 1.787, 8.787], [4.877, 0.918, 9.399], [5.045, 0.914, 5.983], [1.634, 4.731, 1.342], [1.749, 4.751, 3.331], [3.273, 3.789, 3.997], [3.176, 3.679, 0.805], [1.653, 4.748, 6.687], [1.56, 4.796, 8.629], [3.241, 3.786, 9.42], [3.298, 3.908, 5.945]]}}, "second_layer": {"material": "In0.3125Al0.6875N", "cell": "one special quasirandom structure of 32 atoms, and 12 random cells of 256 for its edges", "unstrained_a_by_Vegards_law_A": 3.24, "mean_strain_in_plane_percent": 0.99, "strain_along_growth_axis_percent": -0.15, "mean_tensile_stress_in_plane_GPa": 4.4, "mean_bond_lengths_A": {"Al–N": 1.93, "In–N": 2.122}, "band_gap_eV": {"HSE06": 3.119, "HSE06 with spin–orbit coupling": 3.122}, "standard_errors_of_the_random_cells_mean_eV": {"valence_edge": 0.017, "conduction_edge": 0.009, "gap": 0.024}, "small_cells_HSE06_valleys_above_its_own_conduction_edge_eV": {"Γ": [0.0], "U": [2.13, 2.13, 2.14], "K": [2.88], "M": [2.91, 2.89, 2.94]}, "small_cells_r2SCAN_splitting_of_top_two_valence_bands_by_strain_and_its_low_symmetry_eV": 0.056, "small_cells_own_highest_level_above_the_valence_edge_eV": 0.172, "structure_before_relaxing": {"cell_A": [[6.544, 0.0, 0.0], [-3.272, 5.667, 0.0], [0.0, 0.0, 10.343]], "symbols": ["In", "N", "Al", "N", "In", "N", "Al", "N", "In", "N", "Al", "N", "Al", "N", "Al", "N", "Al", "N", "In", "N", "Al", "N", "Al", "N", "In", "N", "Al", "N", "Al", "N", "Al", "N"], "positions_A": [[-0.0, 1.889, 1.293], [-0.0, 1.889, 3.232], [1.636, 0.945, 3.879], [1.636, 0.945, 0.646], [-0.0, 1.889, 6.464], [-0.0, 1.889, 8.404], [1.636, 0.945, 9.05], [1.636, 0.945, 5.818], [-1.636, 4.723, 1.293], [-1.636, 4.723, 3.232], [-0.0, 3.778, 3.879], [-0.0, 3.778, 0.646], [-1.636, 4.723, 6.464], [-1.636, 4.723, 8.404], [-0.0, 3.778, 9.05], [-0.0, 3.778, 5.818], [3.272, 1.889, 1.293], [3.272, 1.889, 3.232], [4.908, 0.945, 3.879], [4.908, 0.945, 0.646], [3.272, 1.889, 6.464], [3.272, 1.889, 8.404], [4.908, 0.945, 9.05], [4.908, 0.945, 5.818], [1.636, 4.723, 1.293], [1.636, 4.723, 3.232], [3.272, 3.778, 3.879], [3.272, 3.778, 0.646], [1.636, 4.723, 6.464], [1.636, 4.723, 8.404], [3.272, 3.778, 9.05], [3.272, 3.778, 5.818]]}, "structure_after_relaxing": {"cell_A": [[6.544, 0.0, 0.0], [-3.272, 5.667, 0.0], [0.0, 0.0, 10.388]], "symbols": ["In", "N", "Al", "N", "In", "N", "Al", "N", "In", "N", "Al", "N", "Al", "N", "Al", "N", "Al", "N", "In", "N", "Al", "N", "Al", "N", "In", "N", "Al", "N", "Al", "N", "Al", "N"], "positions_A": [[0.014, 1.902, 1.242], [0.133, 1.975, 3.437], [1.675, 0.963, 3.929], [1.776, 1.0, 0.525], [0.039, 1.882, 6.494], [-0.0, 1.872, 8.631], [1.662, 0.94, 9.036], [1.801, 0.878, 5.822], [-1.66, 4.718, 1.306], [-1.644, 4.717, 3.476], [0.016, 3.799, 3.995], [-0.024, 3.808, 0.438], [-1.617, 4.736, 6.463], [-1.648, 4.733, 8.392], [-0.013, 3.792, 8.988], [0.013, 3.928, 5.882], [3.249, 1.907, 1.207], [3.133, 1.986, 3.16], [4.857, 0.956, 3.911], [4.761, 1.019, 0.552], [3.269, 1.877, 6.526], [3.253, 1.888, 8.414], [4.868, 0.947, 9.029], [4.78, 0.868, 6.038], [1.652, 4.699, 1.244], [1.642, 4.564, 3.395], [3.255, 3.752, 3.97], [3.285, 3.623, 0.469], [1.633, 4.716, 6.527], [1.641, 4.714, 8.442], [3.275, 3.757, 8.972], [3.275, 3.758, 5.907]]}}, "superlattice_before_relaxing": {"cell_A": [[6.544, 0.0, 0.0], [-3.272, 5.667, 0.0], [0.0, 0.0, 31.676]], "symbols": ["In", "N", "In", "N", "Al", "N", "Ga", "N", "In", "N", "In", "N", "Al", "N", "Ga", "N", "Al", "N", "Ga", "N", "In", "N", "Ga", "N", "Ga", "N", "Al", "N", "Ga", "N", "In", "N", "In", "N", "In", "N", "In", "N", "In", "N", "Al", "N", "Ga", "N", "Ga", "N", "Al", "N", "In", "N", "Al", "N", "In", "N", "Al", "N", "In", "N", "Al", "N", "Al", "N", "Al", "N", "Al", "N", "In", "N", "Al", "N", "Al", "N", "In", "N", "Al", "N", "Al", "N", "Al", "N", "In", "N", "Al", "N", "In", "N", "Al", "N", "Al", "N", "In", "N", "In", "N", "Al", "N"], "positions_A": [[0.0, 1.897, 1.242], [-0.096, 1.849, 3.346], [1.633, 0.953, 4.088], [1.79, 1.019, 0.577], [-0.022, 1.858, 6.783], [-0.027, 1.867, 8.718], [1.649, 0.933, 9.346], [1.492, 0.876, 6.221], [-1.604, 4.722, 1.326], [-1.742, 4.643, 3.429], [0.022, 3.776, 4.138], [0.128, 3.858, 0.495], [-1.666, 4.728, 6.737], [-1.58, 4.765, 8.64], [0.008, 3.803, 9.27], [-0.046, 3.741, 6.281], [3.28, 1.878, 1.34], [3.36, 1.972, 3.303], [4.921, 0.937, 4.003], [4.772, 0.898, 0.642], [3.295, 1.898, 6.688], [3.28, 1.787, 8.787], [4.877, 0.918, 9.399], [5.045, 0.914, 5.983], [1.634, 4.731, 1.342], [1.749, 4.751, 3.331], [3.273, 3.789, 3.997], [3.176, 3.679, 0.805], [1.653, 4.748, 6.687], [1.56, 4.796, 8.629], [3.241, 3.786, 9.42], [3.298, 3.908, 5.945], [0.0, 1.897, 11.971], [-0.096, 1.849, 14.075], [1.633, 0.953, 14.818], [1.79, 1.019, 11.306], [-1.604, 4.722, 12.055], [-1.742, 4.643, 14.158], [0.022, 3.776, 14.867], [0.128, 3.858, 11.224], [3.28, 1.878, 12.069], [3.36, 1.972, 14.032], [4.921, 0.937, 14.732], [4.772, 0.898, 11.371], [1.634, 4.731, 12.071], [1.749, 4.751, 14.06], [3.273, 3.789, 14.726], [3.176, 3.679, 11.534], [0.014, 1.902, 17.336], [0.133, 1.975, 19.531], [1.675, 0.963, 20.023], [1.776, 1.0, 16.618], [0.039, 1.882, 22.588], [-0.0, 1.872, 24.724], [1.662, 0.94, 25.129], [1.801, 0.878, 21.916], [-1.66, 4.718, 17.4], [-1.644, 4.717, 19.569], [0.016, 3.799, 20.088], [-0.024, 3.808, 16.532], [-1.617, 4.736, 22.557], [-1.648, 4.733, 24.486], [-0.013, 3.792, 25.082], [0.013, 3.928, 21.976], [3.249, 1.907, 17.301], [3.133, 1.986, 19.254], [4.857, 0.956, 20.005], [4.761, 1.019, 16.646], [3.269, 1.877, 22.62], [3.253, 1.888, 24.508], [4.868, 0.947, 25.123], [4.78, 0.868, 22.132], [1.652, 4.699, 17.338], [1.642, 4.564, 19.489], [3.255, 3.752, 20.064], [3.285, 3.623, 16.563], [1.633, 4.716, 22.621], [1.641, 4.714, 24.536], [3.275, 3.757, 25.066], [3.275, 3.758, 22.0], [0.014, 1.902, 27.724], [0.133, 1.975, 29.919], [1.675, 0.963, 30.411], [1.776, 1.0, 27.006], [-1.66, 4.718, 27.788], [-1.644, 4.717, 29.957], [0.016, 3.799, 30.476], [-0.024, 3.808, 26.92], [3.249, 1.907, 27.689], [3.133, 1.986, 29.642], [4.857, 0.956, 30.393], [4.761, 1.019, 27.034], [1.652, 4.699, 27.726], [1.642, 4.564, 29.877], [3.255, 3.752, 30.452], [3.285, 3.623, 26.951]]}, "superlattice_after_relaxing": {"cell_A": [[6.544, 0.0, 0.0], [-3.272, 5.667, 0.0], [0.0, 0.0, 31.676]], "symbols": ["In", "N", "In", "N", "Al", "N", "Ga", "N", "In", "N", "In", "N", "Al", "N", "Ga", "N", "Al", "N", "Ga", "N", "In", "N", "Ga", "N", "Ga", "N", "Al", "N", "Ga", "N", "In", "N", "In", "N", "In", "N", "In", "N", "In", "N", "Al", "N", "Ga", "N", "Ga", "N", "Al", "N", "In", "N", "Al", "N", "In", "N", "Al", "N", "In", "N", "Al", "N", "Al", "N", "Al", "N", "Al", "N", "In", "N", "Al", "N", "Al", "N", "In", "N", "Al", "N", "Al", "N", "Al", "N", "In", "N", "Al", "N", "In", "N", "Al", "N", "Al", "N", "In", "N", "In", "N", "Al", "N"], "positions_A": [[0.053, 1.913, 1.304], [-0.068, 1.868, 3.393], [1.656, 0.959, 4.086], [1.849, 1.065, 0.597], [-0.02, 1.866, 6.744], [-0.035, 1.869, 8.672], [1.637, 0.934, 9.287], [1.499, 0.88, 6.211], [-1.625, 4.744, 1.276], [-1.743, 4.662, 3.393], [0.03, 3.812, 4.109], [0.153, 3.878, 0.607], [-1.654, 4.735, 6.719], [-1.579, 4.763, 8.612], [0.001, 3.796, 9.235], [-0.045, 3.751, 6.251], [3.3, 1.929, 1.399], [3.368, 2.017, 3.338], [4.938, 0.954, 3.986], [4.789, 0.927, 0.856], [3.302, 1.904, 6.654], [3.273, 1.784, 8.747], [4.873, 0.916, 9.339], [5.047, 0.918, 5.964], [1.686, 4.724, 1.371], [1.787, 4.756, 3.348], [3.294, 3.816, 4.025], [3.199, 3.671, 0.636], [1.65, 4.755, 6.655], [1.545, 4.793, 8.591], [3.233, 3.787, 9.347], [3.311, 3.923, 5.951], [-0.024, 1.868, 11.923], [-0.121, 1.785, 14.039], [1.66, 0.942, 14.723], [1.761, 1.007, 11.237], [-1.641, 4.713, 11.973], [-1.797, 4.634, 14.078], [-0.005, 3.762, 14.673], [0.106, 3.836, 11.194], [3.262, 1.86, 11.957], [3.343, 1.94, 13.875], [4.849, 0.932, 14.657], [4.759, 0.882, 11.297], [1.623, 4.724, 11.997], [1.744, 4.745, 13.983], [3.245, 3.714, 14.605], [3.151, 3.666, 11.454], [-0.05, 1.844, 17.482], [0.124, 1.96, 19.639], [1.682, 0.954, 20.071], [1.731, 0.969, 16.84], [0.055, 1.886, 22.616], [0.01, 1.881, 24.742], [1.669, 0.946, 25.149], [1.818, 0.877, 21.954], [-1.741, 4.648, 17.467], [-1.653, 4.704, 19.631], [0.015, 3.796, 20.139], [-0.044, 3.754, 16.751], [-1.607, 4.739, 22.596], [-1.639, 4.741, 24.507], [-0.008, 3.799, 25.103], [0.023, 3.935, 22.016], [3.229, 1.889, 17.375], [3.148, 1.993, 19.313], [4.845, 0.94, 20.089], [4.723, 0.994, 16.656], [3.275, 1.88, 22.665], [3.257, 1.897, 24.535], [4.876, 0.957, 25.132], [4.787, 0.869, 22.196], [1.652, 4.684, 17.403], [1.653, 4.558, 19.546], [3.261, 3.751, 20.138], [3.221, 3.562, 16.518], [1.639, 4.716, 22.669], [1.649, 4.718, 24.566], [3.287, 3.765, 25.086], [3.28, 3.759, 22.053], [0.018, 1.907, 27.717], [0.138, 1.983, 29.89], [1.699, 1.016, 30.395], [1.784, 1.009, 27.012], [-1.65, 4.735, 27.808], [-1.626, 4.741, 29.978], [0.062, 3.806, 30.43], [-0.022, 3.819, 26.932], [3.261, 1.919, 27.677], [3.155, 1.999, 29.605], [4.862, 0.973, 30.403], [4.768, 1.034, 27.022], [1.663, 4.718, 27.703], [1.665, 4.598, 29.833], [3.25, 3.752, 30.412], [3.303, 3.638, 26.957]]}, "run_times": ["r²SCAN+rVV10 relaxation of the 32-atom cell in our DFT code, 2 runs (32 atoms): 32 to 33 s each on 16 vCPUs (Intel Xeon).", "HSE06 levels of the 32-atom cell in our DFT code, 2 runs (32 atoms): 23 to 53 s each on 16 vCPUs (AMD EPYC, Intel Xeon).", "r²SCAN+rVV10 relaxation of a random cell of 256 atoms in our DFT code, 18 runs (256 atoms): 111 to 428 s each on 32 vCPUs (AMD EPYC, Intel Xeon).", "HSE06 levels of a random cell of 256 atoms in our DFT code, 12 runs (256 atoms): 93 to 468 s each on 32 vCPUs (AMD EPYC, Intel Xeon).", "HSE06 levels of a random cell of 256 atoms in our DFT code, 6 runs (256 atoms): 13 to 15 s each on one H100."]}